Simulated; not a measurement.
{"formula": "TlSbP2S6", "space_group": "P2_1", "property": "point defect", "of": {"defect": "interstitial H"}, "method": {"name": "HSE06 supercell at one k-point, with the atoms held where r²SCAN+rVV10 left them after a search in PBEsol, and corrected for its size", "program": "VASP 6.6.1, with our DFT code for the band gap and the permittivities, and pydefect 0.10.1 for the correction", "known_error": "Hydrogen's levels were 0.09 eV from measured ones on average in eight semiconductors."}, "notes": ["Charges from +3 to −1 were calculated, in a supercell of 60 atoms whose images lie 10.1 Å apart. There, at one mean-value k-point, away from Γ, VASP relaxed 20 defect structures with PBEsol, and then, with r²SCAN+rVV10, the best at each charge that the defect held. A relaxation stops, often at its first step in the second functional, once it is predicted to gain under 4 meV more in the first or 8 meV in the second, and that gain is counted. One that runs out of steps may have up to 50 meV left. The size correction (after Kumagai and Oba) uses a static permittivity of 13 to 24 by axis.", "Only its likeliest places were calculated, so a lower one may have been missed. Only the nearest neighbours are listed, so longer bonds may be left out.", "In such a compound of Tl, HSE06's gap may be too wide as well as too narrow, and the levels' depths err with it.", "The remaining notes are on the crystal's structure and ground state.", "The gap in r²SCAN+rVV10 is typically 20 to 30% too narrow, by our tests."], "caution": "Some of these results are doubtful; see the notes after them.", "structure": {"cell": {"a": 6.592, "b": 7.667, "c": 9.597, "beta": 91.13}, "sites": [["Tl", "2a", 0.1898, 0, 0.006], ["Sb", "2a", 0.3159, 0.7119, 0.4834], ["P", "2a", 0.1939, 0.2917, 0.3259], ["P", "2a", 0.3002, 0.5106, 0.1916], ["S", "2a", 0.0707, 0.7062, 0.7529], ["S", "2a", 0.0897, 0.6964, 0.2291], ["S", "2a", 0.1683, 0.4069, 0.5206], ["S", "2a", 0.3309, 0.4247, 0.0003], ["S", "2a", 0.4123, 0.1014, 0.3245], ["S", "2a", 0.441, 0.0863, 0.6991]], "relaxed_in": "r²SCAN+rVV10", "starting_structure": "a calculated one from the Materials Project"}, "values": {"host_band_gap_eV": 2.63, "stable_charges": null, "transition_levels": [{"charges": "+3/+1", "above_valence_band_eV": null, "below_conduction_band_eV": null}, {"charges": "+1/-1", "above_valence_band_eV": null, "below_conduction_band_eV": null}]}, "ground_state": {"method": "r²SCAN+rVV10", "program": "our DFT code", "energy_above_hull_meV_per_atom": 0, "magnetic_order": "none"}, "notes_on_the_results": {"notes": ["VASP then ran HSE06 on three of the defect's structures and on the perfect cell, with the atoms held. Those are the states that were stable in r²SCAN or might become so, and the hybrid hasn't tested any other charge. The valence-band top is the perfect cell's highest level, moved by r²SCAN's step from its k-point to the true top, and the gap of 2.6 eV is HSE06's by our DFT code. These values leave out spin–orbit coupling, which narrows the ground state's gap by 0.06 eV.", "As the Fermi level rises through the gap, the defect's charge seems to go from +3 to +1, then −1. (+3/+1) isn't settled: at a charge of +2, not every starting structure settled in the search for a distortion that traps its electron. Whatever that state's energy, the charges +3 and +1 cross 0.05 eV above the valence-band top and 2.58 eV below the conduction-band bottom. The charge of +1 may not be stable at all, since the state at a charge of +2 may lie lower. (+1/−1) isn't settled: at a charge of 0, its electron might trap itself in so polar a crystal, and no distortion that would trap it was calculated. Whatever that state's energy, the charges +1 and −1 cross 1.63 eV above the valence-band top and 1.00 eV below the conduction-band bottom, so the donor level is at least that deep. The charge of −1 may not be stable at all, since the state at a charge of 0 may lie lower.", "Counting from the valence-band top, the study from r²SCAN+rVV10's energies, in the same gap, has (+3/+1) unsettled at 0.03 eV; (+1/−1) unsettled at 1.55 eV.", "At a charge of +1, it has 1 S at 1.36 Å. At a charge of −1, it has 1 P at 1.41 Å, and one P atom has moved 0.9 Å towards it. At a charge of +3, it has 1 S at 1.37 Å, and one S atom has moved 0.9 Å towards it.", "Not every starting structure settled in the search for a distortion that traps an electron at a charge of +3, so a lower state at a charge of +2 may have been missed."]}, "run_times": {"this_property": ["Our DFT code, r²SCAN single point (20 atoms, 24 k-points): 18 s on 4 vCPUs (AMD EPYC).", "Our DFT code, r²SCAN single point (20 atoms, 80 k-points): 13 s on 16 vCPUs (AMD EPYC).", "Our DFT code, r²SCAN single point with band energies, 3 runs (20 atoms, 24 k-points): from 12 s (bands at 20 k-points) to 23 s (bands at 74 k-points) on 16 vCPUs (AMD EPYC), summing to 51 s.", "Our DFT code, HSE06 single point with band energies (20 atoms, 24 k-points, bands at 3 k-points): 1.8 min on 32 vCPUs (Intel Xeon).", "Our DFT code, r²SCAN single point with band energies (20 atoms, 36 k-points, bands at 4 k-points): 36 s on 4 vCPUs (Intel Xeon).", "Our DFT code, r²SCAN DFPT Γ-point phonons, permittivity and Born charges with their ground state (20 atoms, 36 k-points, further k-points of its own for the field's response): 67 s on 16 vCPUs (AMD EPYC).", "pydefect, finite-size charge corrections, 47 runs: 1 to 3 s each on 4 vCPUs (AMD EPYC), summing to 92 s.", "Its runs, timed or not, include those on the perfect crystal, and the semilocal search for the defect's structures."]}}